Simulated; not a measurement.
{"formula": "Ti3Fe2Zn", "space_group": "P4/mmm", "property": "magnetic ground state among collinear orders", "method": {"name": "r²SCAN", "program": "dft", "known_error": "On metals of V to Ni other than oxides and halides in our tests, it told rightly whether a magnet has a net moment or is an antiferromagnet in 82 of 96, made strong magnets' net moments 14% too large on average, and gave moments to 13 of 22 that have no magnetic order. Its competing phases and elements may have used any of our builds. Put on one zero, their energies agreed within 0.13 meV per atom in nine of ten, but about one magnetic run in fifty ended in another state."}, "notes": ["The moments are spins alone, and a site's is that within a sphere whose radius is about 0.4 of its atom's shortest bond.", "A label such as Ti1 counts that element's sites, in the structure's order.", "The polarisation is averaged over about 0.1 eV.", "Moments that are too large can reverse the polarisation's sign, as they do in iron.", "r²SCAN puts the magnetic metals Cr, Fe and Co too low in energy beside many of their compounds, so one that has been made can seem unstable, most of all where that element is among its competing phases.", "In our tests r²SCAN made most magnetic metals' net moments too large, a few by over half. A weak moment can be several times too large, and even a large one may not be real."], "caution": "Some of these results are doubtful; see the notes after them.", "values": {"magnetic_order": "ferrimagnetic", "kind_of_order_is_decided_in_this_method": true, "net_moment_μB_per_formula_unit": 0.3, "magnetisation_T": 0.041, "site_moments_μB": {"Ti1": -0.79, "Ti2": -0.6, "Fe": 1.66, "Zn": -0.03}, "spin_polarisation_at_fermi_level_percent": 12, "list_of_orders": [{"order": "the ground state's order (spins opposed in all of the Fe–Ti2 pairs at 2.55 Å, all of the Fe–Ti1 pairs at 2.63 Å, none of the Fe–Fe pairs at 3.04 Å, none of the Ti2–Ti2 pairs at 3.34 Å and none of the Fe–Fe pairs at 6.08 Å)", "energy_meV_per_magnetic_atom": 0}, {"order": "spins opposed in all of the Fe–Ti2 pairs at 2.55 Å, all of the Fe–Ti1 pairs at 2.63 Å, none of the Fe–Fe pairs at 3.04 Å, all of the Ti2–Ti2 pairs at 3.34 Å and 1/5 of the Fe–Fe pairs at 6.08 Å", "energy_meV_per_magnetic_atom": 9.7}, {"order": "spins opposed in all of the Fe–Ti2 pairs at 2.55 Å, 1/5 of the Fe–Fe pairs at 3.04 Å, all of the Ti2–Ti2 pairs at 3.34 Å and 1/5 of the Fe–Fe pairs at 6.08 Å (0.5 μB on only 2/3 of the Ti)", "energy_meV_per_magnetic_atom": 50}]}, "structure": {"cell": {"a": 3.038, "c": 9.126}, "sites": [["Ti", "1a", 0, 0, 0], ["Ti", "2g", 0, 0, 0.3169], ["Fe", "2h", 0.5, 0.5, 0.1663], ["Zn", "1d", 0.5, 0.5, 0.5]], "relaxed_in": "r²SCAN", "starting_structure": "a calculated one from the Alexandria database"}, "ground_state": {"method": "r²SCAN", "program": "dft", "energy_above_hull_meV_per_atom": 11}, "notes_on_the_results": {"notes": ["By their coarse meshes of k-points, the list's energies can be several meV off.", "This is the lowest state found from 37 collinear starts. The list's distances and energies, per Fe, are from rougher runs with fewer k-points, on the structure relaxed from parallel spins. Some spins of a parallel start turned over by themselves, so there is no relaxed parallel state to compare with. The list leaves out further states, from +103 up."]}}